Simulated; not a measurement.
{"series": "A molecule parts over two of the surface's atoms (the proton's relay: none; the surface: fluorinated β-Ga₂O₃(010), with 2.9 terminal F and 8.7 bridging F per nm²; the atoms to which its halves are drawn: Ga and O)", "what_changes": "the etchant", "about": "These values are gathered from the members' own records, and the series may have further members that aren't given here. A pair of members is compared in the methods that have both. The methods disagree on it if two put it in opposite orders, each by more than any stated margin, and it's otherwise too close to tell if one is within that margin. Signs are counted likewise. A percentage is null where the mean size is within the margin. Agreement between methods doesn't show that they're right.", "quantities": [{"quantity": "the barrier from the lowest earlier minimum on the surface to the saddle, in eV", "methods_and_checks": ["Plane-wave PAW DFT on slabs in VASP 6.6.1, with no zero-point terms. A learned potential proposed the structures, r²SCAN+rVV10 converged them, and any other method is a single point on those. This sort of step hasn't been checked against measurements. Where 17 saddles from the same search were set against experiments, mostly for small molecules on silicon and metals, r²SCAN+rVV10's energy from the gas was off by 0.38 eV on average (70% of their mean size), and too low in 16. These checks, and any counts of repeated searches, are from calculations in our DFT code, another code. The quickest 26 of 28 steps that were searched afresh in both codes had the same sort of outcome, though in one a search found only a part of the path. Their r²SCAN+rVV10 barriers and other energies differed by a mean 0.018 eV (under 2%), and by at most 0.05 eV but for two reaction energies (0.13 and 0.28 eV), whose searches probably found different products. The other 2 weren't compared. RPBE has no dispersion term, so can put a state that dispersion binds, as it does a large adsorbed molecule, far too high. The methods' agreement is therefore also counted without it."], "members": [{"member": "HBr", "note": "Its own record lists a doubt. It counts from an adsorbed form off the path, in which the gas lies 5.2 Å from the nearest of the surface's reacting atoms, and 0.48 eV of it in r²SCAN+rVV10 is only the rise from there to the path's start.", "r²SCAN+rVV10": 0.79, "HSE06-D3(BJ)": 0.85, "rev-vdW-DF2": 0.76, "RPBE": 0.93}, {"member": "HCl", "note": "Its own record lists a doubt. It counts from an adsorbed form off the path, and 0.60 eV of it in r²SCAN+rVV10 is only the rise from there to the path's start. ", "r²SCAN+rVV10": 0.81, "HSE06-D3(BJ)": 0.86, "rev-vdW-DF2": 0.78, "RPBE": 0.91}, {"member": "HF", "note": "Its own record lists a doubt.", "r²SCAN+rVV10": 1.04, "HSE06-D3(BJ)": 1.07, "rev-vdW-DF2": 1.0, "RPBE": 1.06}], "agreement": {"margin": 0.03, "all methods but RPBE": {"on_each_member's_sign": {"agree": 3, "disagree": 0}, "on_each_pair's_order": {"agree": 2, "disagree": 0, "too_close_to_tell": 1}}, "all methods": {"on_each_member's_sign": {"agree": 3, "disagree": 0}, "on_each_pair's_order": {"agree": 2, "disagree": 0, "too_close_to_tell": 1}}, "HSE06-D3(BJ) against r²SCAN+rVV10": {"on_each_member's_sign": {"agree": 3, "disagree": 0}, "on_each_pair's_order": {"agree": 2, "disagree": 0, "too_close_to_tell": 1}, "mean_difference": 0.0467, "mean_absolute_difference_as_percent_of_the_mean_size": 5.3, "mean_absolute_difference_in_changes_between_members_as_percent_of_their_mean_size": 12.0}, "rev-vdW-DF2 against r²SCAN+rVV10": {"on_each_member's_sign": {"agree": 3, "disagree": 0}, "on_each_pair's_order": {"agree": 2, "disagree": 0, "too_close_to_tell": 1}, "mean_difference": -0.0333, "mean_absolute_difference_as_percent_of_the_mean_size": 3.8, "mean_absolute_difference_in_changes_between_members_as_percent_of_their_mean_size": 4.0}, "RPBE against r²SCAN+rVV10": {"on_each_member's_sign": {"agree": 3, "disagree": 0}, "on_each_pair's_order": {"agree": 2, "disagree": 0, "too_close_to_tell": 1}, "mean_difference": 0.0867, "mean_absolute_difference_as_percent_of_the_mean_size": 9.8, "mean_absolute_difference_in_changes_between_members_as_percent_of_their_mean_size": 48.0}}}, {"quantity": "the largest rise on the whole way from the reactants to the products, any desorption included, in eV", "methods_and_checks": ["Plane-wave PAW DFT on slabs in VASP 6.6.1, with no zero-point terms. A learned potential proposed the structures, r²SCAN+rVV10 converged them, and any other method is a single point on those. This sort of step hasn't been checked against measurements. Where 17 saddles from the same search were set against experiments, mostly for small molecules on silicon and metals, r²SCAN+rVV10's energy from the gas was off by 0.38 eV on average (70% of their mean size), and too low in 16. These checks, and any counts of repeated searches, are from calculations in our DFT code, another code. The quickest 26 of 28 steps that were searched afresh in both codes had the same sort of outcome, though in one a search found only a part of the path. Their r²SCAN+rVV10 barriers and other energies differed by a mean 0.018 eV (under 2%), and by at most 0.05 eV but for two reaction energies (0.13 and 0.28 eV), whose searches probably found different products. The other 2 weren't compared. RPBE has no dispersion term, so can put a state that dispersion binds, as it does a large adsorbed molecule, far too high. The methods' agreement is therefore also counted without it."], "members": [{"member": "HBr", "note": "Its own record lists a doubt. It counts from an adsorbed form off the path, in which the gas lies 5.2 Å from the nearest of the surface's reacting atoms, and 0.48 eV of it in r²SCAN+rVV10 is only the rise from there to the path's start.", "r²SCAN+rVV10": 0.79, "HSE06-D3(BJ)": 0.85, "rev-vdW-DF2": 0.76, "RPBE": 0.93}, {"member": "HCl", "note": "Its own record lists a doubt. It counts from an adsorbed form off the path, and 0.60 eV of it in r²SCAN+rVV10 is only the rise from there to the path's start. ", "r²SCAN+rVV10": 0.81, "HSE06-D3(BJ)": 0.86, "rev-vdW-DF2": 0.78, "RPBE": 0.91}, {"member": "HF", "note": "Its own record lists a doubt.", "r²SCAN+rVV10": 1.04, "HSE06-D3(BJ)": 1.07, "rev-vdW-DF2": 1.0, "RPBE": 1.06}], "agreement": {"margin": 0.03, "all methods but RPBE": {"on_each_member's_sign": {"agree": 3, "disagree": 0}, "on_each_pair's_order": {"agree": 2, "disagree": 0, "too_close_to_tell": 1}}, "all methods": {"on_each_member's_sign": {"agree": 3, "disagree": 0}, "on_each_pair's_order": {"agree": 2, "disagree": 0, "too_close_to_tell": 1}}, "HSE06-D3(BJ) against r²SCAN+rVV10": {"on_each_member's_sign": {"agree": 3, "disagree": 0}, "on_each_pair's_order": {"agree": 2, "disagree": 0, "too_close_to_tell": 1}, "mean_difference": 0.0467, "mean_absolute_difference_as_percent_of_the_mean_size": 5.3, "mean_absolute_difference_in_changes_between_members_as_percent_of_their_mean_size": 12.0}, "rev-vdW-DF2 against r²SCAN+rVV10": {"on_each_member's_sign": {"agree": 3, "disagree": 0}, "on_each_pair's_order": {"agree": 2, "disagree": 0, "too_close_to_tell": 1}, "mean_difference": -0.0333, "mean_absolute_difference_as_percent_of_the_mean_size": 3.8, "mean_absolute_difference_in_changes_between_members_as_percent_of_their_mean_size": 4.0}, "RPBE against r²SCAN+rVV10": {"on_each_member's_sign": {"agree": 3, "disagree": 0}, "on_each_pair's_order": {"agree": 2, "disagree": 0, "too_close_to_tell": 1}, "mean_difference": 0.0867, "mean_absolute_difference_as_percent_of_the_mean_size": 9.8, "mean_absolute_difference_in_changes_between_members_as_percent_of_their_mean_size": 48.0}}}, {"quantity": "the saddle's energy from the gas, in eV", "methods_and_checks": ["Plane-wave PAW DFT on slabs in VASP 6.6.1, with no zero-point terms. A learned potential proposed the structures, r²SCAN+rVV10 converged them, and any other method is a single point on those. This sort of step hasn't been checked against measurements. Where 17 saddles from the same search were set against experiments, mostly for small molecules on silicon and metals, r²SCAN+rVV10's energy from the gas was off by 0.38 eV on average (70% of their mean size), and too low in 16. These checks, and any counts of repeated searches, are from calculations in our DFT code, another code. The quickest 26 of 28 steps that were searched afresh in both codes had the same sort of outcome, though in one a search found only a part of the path. Their r²SCAN+rVV10 barriers and other energies differed by a mean 0.018 eV (under 2%), and by at most 0.05 eV but for two reaction energies (0.13 and 0.28 eV), whose searches probably found different products. The other 2 weren't compared. RPBE has no dispersion term, so can put a state that dispersion binds, as it does a large adsorbed molecule, far too high. The methods' agreement is therefore also counted without it."], "members": [{"member": "HBr", "note": "Its own record lists a doubt.", "r²SCAN+rVV10": -0.3, "HSE06-D3(BJ)": -0.17, "rev-vdW-DF2": -0.18, "RPBE": 0.51}, {"member": "HCl", "note": "Its own record lists a doubt. ", "r²SCAN+rVV10": -0.27, "HSE06-D3(BJ)": -0.1, "rev-vdW-DF2": -0.14, "RPBE": 0.51}, {"member": "HF", "note": "Its own record lists a doubt.", "r²SCAN+rVV10": -0.35, "HSE06-D3(BJ)": -0.11, "rev-vdW-DF2": -0.17, "RPBE": 0.34}], "agreement": {"margin": 0.03, "all methods but RPBE": {"on_each_member's_sign": {"agree": 3, "disagree": 0}, "on_each_pair's_order": {"agree": 0, "disagree": 1, "too_close_to_tell": 2}}, "all methods": {"on_each_member's_sign": {"agree": 0, "disagree": 3}, "on_each_pair's_order": {"agree": 0, "disagree": 1, "too_close_to_tell": 2}}, "HSE06-D3(BJ) against r²SCAN+rVV10": {"on_each_member's_sign": {"agree": 3, "disagree": 0}, "on_each_pair's_order": {"agree": 0, "disagree": 1, "too_close_to_tell": 2}, "mean_difference": 0.18, "mean_absolute_difference_as_percent_of_the_mean_size": 58.7, "mean_absolute_difference_in_changes_between_members_as_percent_of_their_mean_size": 137.5}, "rev-vdW-DF2 against r²SCAN+rVV10": {"on_each_member's_sign": {"agree": 3, "disagree": 0}, "on_each_pair's_order": {"agree": 0, "disagree": 0, "too_close_to_tell": 3}, "mean_difference": 0.143, "mean_absolute_difference_as_percent_of_the_mean_size": 46.7, "mean_absolute_difference_in_changes_between_members_as_percent_of_their_mean_size": 75.0}, "RPBE against r²SCAN+rVV10": {"on_each_member's_sign": {"agree": 0, "disagree": 3}, "on_each_pair's_order": {"agree": 2, "disagree": 0, "too_close_to_tell": 1}, "mean_difference": 0.76, "mean_absolute_difference_as_percent_of_the_mean_size": 247.8, "mean_absolute_difference_in_changes_between_members_as_percent_of_their_mean_size": 150.0}}}, {"quantity": "the adsorption energy, in eV", "methods_and_checks": ["Plane-wave PAW DFT on slabs in VASP 6.6.1, with no zero-point terms. A learned potential proposed the structures, r²SCAN+rVV10 converged them, and any other method is a single point on those. This sort of step hasn't been checked against measurements. Where 17 saddles from the same search were set against experiments, mostly for small molecules on silicon and metals, r²SCAN+rVV10's energy from the gas was off by 0.38 eV on average (70% of their mean size), and too low in 16. These checks, and any counts of repeated searches, are from calculations in our DFT code, another code. The quickest 26 of 28 steps that were searched afresh in both codes had the same sort of outcome, though in one a search found only a part of the path. Their r²SCAN+rVV10 barriers and other energies differed by a mean 0.018 eV (under 2%), and by at most 0.05 eV but for two reaction energies (0.13 and 0.28 eV), whose searches probably found different products. The other 2 weren't compared. RPBE has no dispersion term, so can put a state that dispersion binds, as it does a large adsorbed molecule, far too high. The methods' agreement is therefore also counted without it."], "members": [{"member": "HBr", "note": "Its own record lists a doubt.", "r²SCAN+rVV10": -1.08, "HSE06-D3(BJ)": -1.02, "rev-vdW-DF2": -0.94, "RPBE": -0.42}, {"member": "HCl", "note": "Its own record lists a doubt.", "r²SCAN+rVV10": -1.08, "HSE06-D3(BJ)": -0.96, "rev-vdW-DF2": -0.92, "RPBE": -0.4}, {"member": "HF", "note": "Its own record lists a doubt.", "r²SCAN+rVV10": -1.39, "HSE06-D3(BJ)": -1.18, "rev-vdW-DF2": -1.16, "RPBE": -0.71}], "agreement": {"margin": 0.03, "all methods but RPBE": {"on_each_member's_sign": {"agree": 3, "disagree": 0}, "on_each_pair's_order": {"agree": 2, "disagree": 0, "too_close_to_tell": 1}}, "all methods": {"on_each_member's_sign": {"agree": 3, "disagree": 0}, "on_each_pair's_order": {"agree": 2, "disagree": 0, "too_close_to_tell": 1}}, "HSE06-D3(BJ) against r²SCAN+rVV10": {"on_each_member's_sign": {"agree": 3, "disagree": 0}, "on_each_pair's_order": {"agree": 2, "disagree": 0, "too_close_to_tell": 1}, "mean_difference": 0.13, "mean_absolute_difference_as_percent_of_the_mean_size": 11.0, "mean_absolute_difference_in_changes_between_members_as_percent_of_their_mean_size": 48.4}, "rev-vdW-DF2 against r²SCAN+rVV10": {"on_each_member's_sign": {"agree": 3, "disagree": 0}, "on_each_pair's_order": {"agree": 2, "disagree": 0, "too_close_to_tell": 1}, "mean_difference": 0.177, "mean_absolute_difference_as_percent_of_the_mean_size": 14.9, "mean_absolute_difference_in_changes_between_members_as_percent_of_their_mean_size": 29.0}, "RPBE against r²SCAN+rVV10": {"on_each_member's_sign": {"agree": 3, "disagree": 0}, "on_each_pair's_order": {"agree": 2, "disagree": 0, "too_close_to_tell": 1}, "mean_difference": 0.673, "mean_absolute_difference_as_percent_of_the_mean_size": 56.9, "mean_absolute_difference_in_changes_between_members_as_percent_of_their_mean_size": 6.5}}}, {"quantity": "the reaction energy, in eV", "methods_and_checks": ["Plane-wave PAW DFT on slabs in VASP 6.6.1, with no zero-point terms. A learned potential proposed the structures, r²SCAN+rVV10 converged them, and any other method is a single point on those. This sort of step hasn't been checked against measurements. Where 17 saddles from the same search were set against experiments, mostly for small molecules on silicon and metals, r²SCAN+rVV10's energy from the gas was off by 0.38 eV on average (70% of their mean size), and too low in 16. These checks, and any counts of repeated searches, are from calculations in our DFT code, another code. The quickest 26 of 28 steps that were searched afresh in both codes had the same sort of outcome, though in one a search found only a part of the path. Their r²SCAN+rVV10 barriers and other energies differed by a mean 0.018 eV (under 2%), and by at most 0.05 eV but for two reaction energies (0.13 and 0.28 eV), whose searches probably found different products. The other 2 weren't compared. RPBE has no dispersion term, so can put a state that dispersion binds, as it does a large adsorbed molecule, far too high. The methods' agreement is therefore also counted without it."], "members": [{"member": "HBr", "note": "Its own record lists a doubt. Its path ends as Br (on 1 Ga) + H (on 1 O). It's to the lowest product found, which is at another bond or site than the path. The path's own is -0.85 eV in r²SCAN+rVV10.", "r²SCAN+rVV10": -1.2, "HSE06-D3(BJ)": -1.17, "rev-vdW-DF2": -1.02, "RPBE": -0.45}, {"member": "HCl", "note": "Its own record lists a doubt. Its path ends as Cl (on 1 Ga) + H (on 1 O). It's to the lowest product found, which is at another bond or site than the path. The path's own is -0.75 eV in r²SCAN+rVV10. ", "r²SCAN+rVV10": -1.1, "HSE06-D3(BJ)": -1.03, "rev-vdW-DF2": -0.9, "RPBE": -0.37}, {"member": "HF", "note": "Its own record lists a doubt. Its path ends as F (on 1 Ga) + H (on 1 O). It's to the lowest product found, which is at another bond or site than the path. The path's own is -0.60 eV in r²SCAN+rVV10.", "r²SCAN+rVV10": -0.96, "HSE06-D3(BJ)": -0.79, "rev-vdW-DF2": -0.73, "RPBE": -0.32}], "agreement": {"margin": 0.03, "all methods but RPBE": {"on_each_member's_sign": {"agree": 3, "disagree": 0}, "on_each_pair's_order": {"agree": 3, "disagree": 0}}, "all methods": {"on_each_member's_sign": {"agree": 3, "disagree": 0}, "on_each_pair's_order": {"agree": 3, "disagree": 0}}, "HSE06-D3(BJ) against r²SCAN+rVV10": {"on_each_member's_sign": {"agree": 3, "disagree": 0}, "on_each_pair's_order": {"agree": 3, "disagree": 0}, "mean_difference": 0.09, "mean_absolute_difference_as_percent_of_the_mean_size": 8.3, "mean_absolute_difference_in_changes_between_members_as_percent_of_their_mean_size": 58.3}, "rev-vdW-DF2 against r²SCAN+rVV10": {"on_each_member's_sign": {"agree": 3, "disagree": 0}, "on_each_pair's_order": {"agree": 3, "disagree": 0}, "mean_difference": 0.203, "mean_absolute_difference_as_percent_of_the_mean_size": 18.7, "mean_absolute_difference_in_changes_between_members_as_percent_of_their_mean_size": 20.8}, "RPBE against r²SCAN+rVV10": {"on_each_member's_sign": {"agree": 3, "disagree": 0}, "on_each_pair's_order": {"agree": 3, "disagree": 0}, "mean_difference": 0.707, "mean_absolute_difference_as_percent_of_the_mean_size": 65.0, "mean_absolute_difference_in_changes_between_members_as_percent_of_their_mean_size": 45.8}}}]}